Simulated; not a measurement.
{"material": "amorphous SiO₂/largely crystalline HfO₂ with an oxide layer of 75% Ge and 25% Al", "family": "dipole layers between amorphous silica and largely crystalline hafnia", "design": {"dopant": "Ge", "codopant": "Al", "share": 25}, "added_cations_1e14_per_cm2": {"Al": 1.81, "Ge": 5.44}, "method": "Learned potentials made this structure. NEP89 quenched the two films, and PET-MAD relaxed them, and then, with every mass set to 25 u, melted the middle of the stack at 5000 K, held it at 3200 K for 4.5 ps, cooled it to 1400 K in 9 ps and then to 100 K, and relaxed it. r²SCAN in our DFT code at 500 eV (PAW, Γ point, dipole correction) then relaxed it for up to 12 steps, towards 0.12 eV/Å. Atoms tagged 0 stayed where the potentials put them, and those tagged 2 moved as one body. The undoped stacks' and crystalline oxides' values were calculated beforehand in our DFT code, with the same PAW files. A threshold shift is the vacuum step of a blank, which is the same stack with a layer of HfO₂, less this stack's.", "check_against_measurements": {"summary": "This method missed its check against measured shifts twice. At first, against the stack with no layer, only three of La, Al, Y, Mg and Sc had the right sign, where four were asked. The blank was brought in after that, and Ti, Ta, Sr and three lanthanides were tried, the last with Y standing in for them in the melt. Differences between layers were then 0.32 V off (root mean square), where 0.25 was allowed and predicting no change gives 0.44. Against the blank, ten of the 11 shifts were too negative, and two of the three measured as positive weren't reproduced. The most negative shift was about twice the largest reported for it, and for the four new elements with negative measured shifts, differences were no better than predicting none. So the check supports a large change's direction, and not its size. Most measured doses are unknown, and two values are inferred from abstracts. The other elements, and the gap, thickness and energy, are unchecked.", "properties": {"threshold shift": {"bar": "missed, with differences between layers 0.32 V off, where 0.25 was allowed and predicting no change gives 0.44, and two of three measured positive shifts not reproduced", "least_change_taken_as_resolved": "0.75 V"}}}, "limits": "There is no silicon channel, gate metal or fixed charge, and the layer was put at the interface by hand. The potentials have no explicit long-range electrostatics. PET-MAD's energies favour large dipoles more than r²SCAN's do, so it probably exaggerates differences between layers. The slab's free faces can set its gap. The melt's height is fixed by an assumed volume for each oxide, which the added thickness mostly repeats.", "zero_of_the_shifts": "The blank only adds HfO₂ to HfO₂, which should shift nothing, yet its vacuum step lies 0.26 ± 0.05 V from that of the stack with no layer, for an unknown cause. So the zero of these shifts is unsure by about that much, and those from the blank were mostly more negative than the measured ones.", "cells": 126, "threshold_shift_V": {"mean": 0.017, "standard_error": 0.077}, "added_thickness_angstrom": {"mean": 2.52, "standard_error": 0.022}, "slab_gap_r2SCAN_plus_HSE06_opening_eV": {"mean": 4.879, "standard_error": 0.045}, "energy_per_cation_from_crystalline_oxide_eV": {"mean": 0.375, "standard_error": 0.034}, "single_cells_shifts_V": [1.01, -2.41, -1.12, 0.66, -0.24, 0.35, -1.4, -0.38, -0.71, 0.12, 1.02, 0.1, -0.8, -0.52, 0.41, 0.5, 0.02, -0.09, -0.57, 1.24, -1.25, 0.96, 0.26, -0.01, -0.81, 0.7, -1.05, 0.66, -0.18, -0.44, 1.4, 0.06, -1.1, 0.69, 2.46, -0.85, -0.42, 0.14, -1.31, 0.72, 0.76, 0.97, -0.39, 0.48, 0.54, 0.75, 0.42, 2.13, 0.93, -0.14, -0.25, -1.2, -0.67, -0.23, 0.67, 1.66, -0.72, 0.24, -0.25, -0.23, -0.41, -1.92, 1.38, -0.67, -1.28, 0.3, 0.4, 0.18, 0.26, -0.57, 0.22, 0.86, 0.88, -0.22, -0.22, 0.24, -0.07, -1.97, 0.8, 0.96, 1.38, -0.34, -0.23, 0.24, 0.0, 0.01, 0.37, -0.26, 0.07, 1.09, -1.61, 0.28, 1.89, 0.88, -0.13, -1.74, 0.8, -0.18, -1.92, -0.48, -1.31, -0.31, -0.38, -0.35, -0.35, 1.44, -1.3, 0.81, 0.53, -0.48, -0.04, -0.76, -0.87, 0.52, 0.12, -0.4, -0.32, 0.42, -0.07, -0.25, 0.79, 0.69, 0.6, 0.66, 0.04, 0.15], "report": "Means over 126 cells, each ± its standard error. Learned potentials melted, quenched and relaxed them, and r²SCAN relaxed their middles further.\nLeft out: 2 because the gap was under 0.2 eV.\nThreshold shift from the blank: +0.02 ± 0.08 V. Single cells scatter by 0.86 V, with quartiles of −0.42, +0.02 and +0.66 V.\nThat is a dipole of +0.01 ± 0.03 D for each added cation, counted positive where the hafnia's side is positive.\nFrom the stack with no layer, the shift would be +0.28 ± 0.08 V. The check against measurements didn't settle which zero is better.\nFormal ionic charges on the same atoms, with no electronic screening, would give +0.08 ± 0.28 V from the blank.\nIn 4 of the cells, HSE06 at fixed atoms moves the shift by −0.01 ± 0.03 V. That isn't included.\nMeasured with Al alone, in other stacks: +40 mV for each 10¹⁴/cm² (Suarez-Segovia et al., IEEE Electron Device Letters), and +0.12 V for 0.56 nm of its oxide (Zheng et al., IEEE Transactions on Electron Devices, 2022).\nNo measured shift was compared for Ge.\nAl: effective coordination number 4.1, with Al–O bonds of 1.79 Å. Of its oxygens, 30% also bind Si and 56% Hf. Its depths have a standard deviation of 2.0 Å.\nGe: effective coordination number 4.1, with Ge–O bonds of 1.77 Å. Of its oxygens, 30% also bind Si and 54% Hf. Its depths have a standard deviation of 2.0 Å.\nAgainst the stack with no layer, Si–O–Si bridges change by −1.6 ± 0.2 a cell, and oxygens on just one Si by +3.3 ± 0.4. Against the blank, whose HfO₂ itself opens about two bridges, they change by +0.5 ± 0.2 and −0.8 ± 0.4.\nThickness added to the stack with no layer: +2.52 ± 0.02 Å. The melt was held 2.39 Å taller, by an assumed 33.0 Å³ for each added cation with its oxygen, so this thickness mostly repeats an input.\nGap of the whole slab: 4.88 ± 0.05 eV, against 5.09 in the blank. It is r²SCAN's mean of 3.80 eV, plus the 1.08 eV that HSE06 adds in 4 of the cells.\nIn r²SCAN the highest filled state lies 95% on O, with 35% in the two unmelted outer layers. In r²SCAN the lowest empty state lies 52% on O, 27% on Hf, 17% on Ge, with 29% in the two unmelted outer layers. A state's shares are as our DFT code divides it among the atoms, and another division would give other shares.\nEnergy to take in a cation from Al₂O₃ (space group 167, relaxed in r²SCAN in VASP) and GeO₂ (space group 136, relaxed in r²SCAN in VASP): +0.37 ± 0.03 eV. It includes what the fast quench leaves in the glass.\nr²SCAN's root mean square force on the melted atoms was 0.17 eV/Å before it relaxed them. The largest force left in a cell has a median of 0.10 eV/Å, and is at most 1.26.", "run_times": ["melt and quench of 2 cells with the learned potential PET-MAD, 64 runs (167 atoms): 1,915 to 5,042 s each on 4 vCPUs (AMD EPYC, Intel Xeon).", "r²SCAN relaxation in our DFT code, 128 runs (167 atoms): 102 to 1,306 s each on 16 vCPUs (AMD EPYC, Intel Xeon).", "HSE06 single point in our DFT code, 4 runs (167 atoms): 376 to 426 s each on 16 vCPUs (AMD EPYC)."]}